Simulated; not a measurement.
{"formula": "CsK2PuO5", "space_group": "Immm", "property": "effective masses", "method": {"name": "r²SCAN without spin–orbit coupling or phonons, as the bare bands' conductivity masses, averaged over each edge's carriers at 300 K", "program": "The DFT code and BoltzTraP2 26.3.1"}, "notes": ["A carrier's mass is the harmonic mean over directions.", "The distance to the next band is the least at one k-point, among the states within 0.1 eV of the edge.", "The masses are averaged over magnetic domains.", "The moments are held in their order, which a real crystal may have lost at 300 K. Another order, even of nearly the same energy, can halve or double a heavy mass.", "Values are capped at 50 mₑ. A heavier mass is only rough, and the interpolation's noise can make it far too light.", "In reality an actinide's 5f bands are much changed by spin–orbit coupling and by correlation, which are left out, so the figures for any edge that is made of them are only a rough guide.", "The remaining notes are on the crystal's structure and ground state.", "A partly filled 5f shell has several states in r²SCAN, and a calculation can end in one that is up to 0.1 eV per atom above the lowest, with another gap and another ranking of the magnetic orders.", "r²SCAN puts the filled 5f levels of plutonium too high and the empty ones too low, so the real gap may be much wider than r²SCAN's, as it was by 1.5 to 2 eV in our tests of three dioxides.", "With spin–orbit coupling a gap in r²SCAN is usually too narrow, so it needn't be nearer the real one than the gap without.", "r²SCAN can choose the wrong magnetic order, or give one to a crystal that really has none."], "caution": "Some of these results are doubtful; see the notes after them.", "structure": {"cell": {"a": 4.356, "b": 6.54, "c": 12.012}, "sites": [["Cs", "2a", 0, 0, 0], ["K", "4j", 0.5, 0, 0.2737], ["Pu", "2c", 0.5, 0.5, 0], ["O", "2d", 0.5, 0, 0.5], ["O", "8l", 0, 0.2057, 0.3849]], "relaxed_in": "r²SCAN", "starting_structure": "a calculated one from the Alexandria database"}, "values": {"electron_mass_mₑ": 5.4, "electron_masses_by_direction_mₑ": {"along a": 2.1, "along b": 14, "along c": "over 50"}, "electron_density_of_states_mass_mₑ": 14, "effective_density_of_conduction_states_at_300_K_per_cm3": 1.3e+21, "distance_to_the_next_conduction_band_of_its_spin_eV": 0.0, "hole_mass_mₑ": 4.7, "hole_masses_by_direction_mₑ": {"along b": 3.1, "along c": 5.5, "along a": 7.5}, "hole_density_of_states_mass_mₑ": 4.6, "effective_density_of_valence_states_at_300_K_per_cm3": 2.5e+20, "distance_to_the_next_valence_band_of_its_spin_eV": 0.0}, "ground_state": {"method": "r²SCAN", "program": "dft", "energy_above_hull_meV_per_atom": 0, "magnetic_order": "antiferromagnetic"}, "notes_on_the_results": {"notes": ["Electrons: 2.07 mₑ along a, 13.8 along b and 1300 along c, with a harmonic mean of 5.40. Their density-of-states mass, with all bands and valleys, is 13.9 mₑ. At the edge's own wavevector, the next band of its spin lies 0.01 eV higher. Among the states within 0.1 eV of the edge, that vertical distance falls to zero.", "The magnetic cell is twice as large as the crystal's primitive cell. That folds the bands, so the next band can be the same one, brought from another wavevector.", "The remaining notes are on the crystal's structure and ground state.", "The ground state's moments on plutonium are the spins alone, without the orbital moments that spin–orbit coupling brings. The real moments on plutonium, and their order, may be quite different, or they may vanish."], "on_the_method": {"known_error": "We have no test on magnets or on bands as narrow as its electrons' and holes', whose masses depend strongly on the functional, and whose real carriers often hop as small polarons."}}, "run_times": {"this_property": ["r²SCAN single point with band energies, 5 runs (18 atoms, 144 k-points, spin-polarised): from 31 s (bands at 58 k-points) to 74 s (bands at 320 k-points) on 16 vCPUs (AMD EPYC), summing to 4.6 min.", "BoltzTraP2, band interpolation and Boltzmann transport (18 atoms, 24 bands, 445 irreducible k-points): 12 s on 4 vCPUs (Intel Xeon).", "Together these used 74 vCPU-minutes."]}}